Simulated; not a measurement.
{"material": "amorphous SiO₂/largely crystalline HfO₂ with an oxide layer of 75% B and 25% Nb", "family": "dipole layers between amorphous silica and largely crystalline hafnia", "design": {"dopant": "Nb", "codopant": "B", "share": 75}, "added_cations_1e14_per_cm2": {"B": 5.44, "Nb": 1.81}, "method": "Learned potentials made this structure. NEP89 quenched the two films, and PET-MAD relaxed them, and then, with every mass set to 25 u, melted the middle of the stack at 5000 K, held it at 3200 K for 4.5 ps, cooled it to 1400 K in 9 ps and then to 100 K, and relaxed it. r²SCAN at 500 eV (PAW, Γ point, dipole correction) then relaxed it for up to 12 steps, towards 0.12 eV/Å. Atoms tagged 0 stayed where the potentials put them, and those tagged 2 moved as one body. The undoped stacks' and crystalline oxides' values were calculated beforehand in the DFT code, with the same PAW files. A threshold shift is the vacuum step of a blank, which is the same stack with a layer of HfO₂, less this stack's.", "check_against_measurements": "This method missed its check: for six elements, differences between mean shifts were 0.32 V off, where 0.25 was allowed and predicting no change gives 0.44. That supports a large change's direction, and not its size. The other quantities are unchecked. No measured shift was compared for B. No measured shift was compared for Nb.", "limits": "There is no silicon channel, gate metal or fixed charge, and the layer was put at the interface by hand. The potentials have no explicit long-range electrostatics. PET-MAD's energies favour large dipoles more than r²SCAN's do, so it probably exaggerates differences between layers. The slab's free faces can set its gap. The melt's height is fixed by an assumed volume for each oxide, which the added thickness mostly repeats.", "note": "This is one small glass. Its step scatters from glass to glass by 0.6 to 1.2 V, depending on the layer, so only the mean of many is a prediction. A state's shares are as the DFT code divides it among the atoms, and another division would give other shares.", "zero_of_the_shifts": "The blank only adds HfO₂ to HfO₂, which should shift nothing, yet its vacuum step lies 0.26 ± 0.05 V from that of the stack with no layer, for an unknown cause. So the zero of these shifts is unsure by about that much, and those from the blank were mostly more negative than the measured ones. This layer's mean shift is negative from the blank and positive from the stack with no layer, so the calculation doesn't show which way it moves a threshold.", "threshold_shift_of_all_cells_V": {"mean": -0.099, "standard_error": 0.079, "cells": 126, "mean_from_the_stack_with_no_layer": 0.168}, "r2SCAN": {"vacuum_step_hafnia_less_silica_eV": -1.205, "slab_gap_eV": 3.67, "highest_filled_state_shares": {"Si": 0.0, "O": 0.95, "Hf": 0.05, "Nb": 0.0, "B": 0.0}, "lowest_empty_state_shares": {"Si": 0.0, "O": 0.31, "Hf": 0.07, "Nb": 0.59, "B": 0.03}, "threshold_shift_V": -0.036, "largest_force_left_eV_per_angstrom": 0.058, "dopants": {"B": {"effective_coordination_number": 2.81, "oxygen_bond_angstrom": 1.346, "share_of_its_oxygens_on_Si": 0.27, "share_of_its_oxygens_on_Hf": 0.53}, "Nb": {"effective_coordination_number": 4.26, "oxygen_bond_angstrom": 1.9, "share_of_its_oxygens_on_Si": 0.11, "share_of_its_oxygens_on_Hf": 0.67}}, "Si_O_Si_bridges": 44, "oxygens_on_one_Si": 8, "O_O_bonds": 0}, "structure_from_the_learned_potentials": {"cell_angstrom": [10.5, 10.5, 29.0], "elements": "Si Si O O O O Si Si O Si Si Si O O Si O O O O O Si Si Si O Si Si O O Si Si O Si O O O O O Si Si O O O O O O O O O O O Si O Si O O O Si O O O Si O O O O O O O O Si Si O O O O O Hf Hf Hf O O O Hf O O O O O Hf O Hf O Hf O O O O Hf O O Hf O Hf Hf Hf O O Hf Hf O Hf O O O O O Hf O O O O O Hf Hf Hf O Hf O Hf O O O O O O Hf O O O O O Hf O Hf O O O Nb B B O O B O O O Nb O B O O B O O O B", "tags": "1110111010001000001010101001111100010000111001100100101001011110011001011121111112121222212121211222122211121122221211122121211222111122222211211111111111111111111111", "positions_angstrom": [[1.545, 0.446, 12.281], [7.926, 1.192, 9.201], [2.0, 5.772, 9.655], [2.651, 1.291, 7.299], [1.96, 10.408, 13.742], [8.539, 8.852, 12.615], [4.447, 9.008, 12.571], [8.625, 1.405, 6.19], [5.958, 6.051, 15.087], [2.862, 2.906, 7.23], [1.826, 6.92, 8.583], [10.411, 3.842, 6.14], [1.332, 7.528, 18.08], [6.499, 3.457, 7.463], [7.624, 4.631, 7.507], [4.256, 3.054, 6.308], [7.015, 5.874, 6.684], [8.949, 10.359, 5.767], [5.995, 8.645, 12.468], [7.37, 8.236, 5.642], [9.171, 10.255, 13.069], [3.783, 0.12, 7.337], [2.415, 4.27, 9.986], [3.461, 9.398, 6.306], [7.344, 7.966, 11.961], [7.291, 8.768, 8.848], [8.755, 1.414, 7.833], [4.984, 2.319, 12.051], [8.758, 2.157, 11.798], [7.136, 3.858, 10.104], [8.148, 1.017, 12.816], [4.833, 3.914, 11.776], [2.096, 7.242, 5.437], [6.136, 8.044, 7.958], [7.091, 1.838, 5.704], [5.245, 4.786, 13.063], [9.135, 4.276, 7.053], [0.604, 6.722, 5.924], [6.324, 7.329, 6.494], [3.176, 3.6, 8.688], [1.988, 1.999, 12.406], [10.482, 0.044, 12.2], [6.868, 2.357, 9.53], [7.843, 4.937, 9.071], [9.776, 2.42, 5.558], [7.455, 8.031, 10.317], [1.714, 8.337, 9.385], [1.421, 3.504, 6.723], [3.222, 7.095, 7.76], [7.948, 3.528, 11.467], [3.409, 7.758, 6.281], [8.639, 8.682, 7.889], [6.597, 5.446, 13.705], [4.869, 7.239, 5.773], [3.79, 8.59, 11.133], [10.0, 7.893, 5.659], [8.78, 8.806, 6.24], [2.139, 10.48, 10.862], [7.026, 10.352, 9.096], [7.324, 6.471, 12.65], [1.023, 3.284, 12.218], [5.715, 4.449, 10.53], [1.057, 3.628, 10.613], [5.224, 0.85, 7.112], [3.758, 9.966, 8.798], [10.052, 2.717, 12.535], [3.348, 4.263, 11.301], [0.204, 5.249, 5.303], [0.657, 6.54, 7.541], [2.861, 9.323, 10.011], [5.748, 2.313, 6.591], [9.001, 1.33, 10.403], [3.917, 9.309, 19.117], [8.604, 3.965, 18.633], [8.013, 2.525, 23.691], [8.388, 9.655, 16.657], [0.847, 4.369, 15.296], [5.038, 4.43, 19.648], [7.698, 5.934, 18.204], [3.803, 8.196, 13.832], [3.414, 4.026, 18.575], [2.764, 6.03, 23.685], [0.12, 7.829, 19.561], [10.455, 2.528, 23.634], [9.608, 10.282, 14.696], [8.015, 6.024, 23.686], [2.757, 9.529, 23.689], [10.409, 7.781, 21.677], [9.16, 7.777, 23.264], [6.406, 6.006, 19.983], [6.573, 9.525, 22.164], [8.664, 6.213, 16.553], [9.161, 0.774, 23.266], [6.8, 7.838, 18.104], [7.686, 4.272, 21.874], [1.066, 4.366, 17.769], [1.142, 9.57, 20.079], [3.907, 0.776, 23.264], [5.159, 0.775, 21.679], [7.688, 0.773, 21.878], [4.715, 5.154, 16.275], [5.16, 7.774, 21.677], [3.907, 7.778, 23.261], [3.91, 4.277, 23.266], [10.472, 0.608, 19.439], [6.492, 9.367, 20.017], [4.047, 3.102, 16.299], [1.324, 6.03, 22.158], [10.354, 4.366, 19.486], [1.167, 5.9, 20.046], [6.573, 6.024, 22.163], [7.687, 7.776, 21.876], [5.159, 4.275, 21.681], [10.411, 0.776, 21.678], [3.805, 6.223, 19.946], [10.456, 6.029, 23.631], [2.49, 5.991, 18.372], [0.966, 0.807, 17.693], [0.815, 2.534, 19.806], [2.437, 7.78, 21.87], [2.438, 0.779, 21.872], [9.255, 6.288, 19.386], [6.572, 2.522, 22.164], [1.454, 0.318, 15.59], [1.321, 9.53, 22.159], [6.23, 2.808, 19.869], [7.233, 2.482, 18.089], [10.451, 9.53, 23.633], [1.324, 2.528, 22.161], [2.762, 2.529, 23.69], [8.588, 1.143, 18.841], [0.333, 6.329, 15.6], [2.778, 5.655, 15.706], [1.317, 4.358, 13.377], [5.198, 9.525, 23.632], [9.16, 4.274, 23.261], [5.204, 2.525, 23.638], [5.206, 6.029, 23.637], [8.009, 9.525, 23.697], [2.438, 4.278, 21.874], [9.531, 3.752, 15.369], [2.294, 2.504, 17.679], [10.41, 4.274, 21.676], [5.188, 7.709, 19.483], [6.101, 4.542, 17.802], [7.459, 2.926, 16.147], [3.437, 1.275, 18.971], [7.487, 9.784, 18.397], [9.056, 9.291, 15.563], [4.03, 1.938, 15.546], [1.432, 2.494, 15.806], [1.219, 7.461, 13.318], [9.592, 6.844, 15.793], [7.607, 4.284, 14.164], [9.306, 8.03, 15.177], [9.282, 9.294, 19.168], [2.203, 7.492, 14.703], [4.611, 1.924, 14.33], [4.662, 1.427, 13.046], [3.323, 0.912, 16.158], [1.677, 8.885, 15.864], [3.71, 0.052, 19.074], [4.447, 0.125, 12.75], [6.343, 0.618, 17.822], [4.356, 6.623, 17.602], [8.185, 3.644, 15.246]]}, "structure_after_r2SCAN": {"cell_angstrom": [10.5, 10.5, 29.0], "elements": "Si Si O O O O Si Si O Si Si Si O O Si O O O O O Si Si Si O Si Si O O Si Si O Si O O O O O Si Si O O O O O O O O O O O Si O Si O O O Si O O O Si O O O O O O O O Si Si O O O O O Hf Hf Hf O O O Hf O O O O O Hf O Hf O Hf O O O O Hf O O Hf O Hf Hf Hf O O Hf Hf O Hf O O O O O Hf O O O O O Hf Hf Hf O Hf O Hf O O O O O O Hf O O O O O Hf O Hf O O O Nb B B O O B O O O Nb O B O O B O O O B", "tags": "1110111010001000001010101001111100010000111001100100101001011110011001011121111112121222212121211222122211121122221211122121211222111122222211211111111111111111111111", "positions_angstrom": [[1.542, 0.48, 12.175], [7.917, 1.198, 9.192], [2.029, 5.792, 9.664], [2.651, 1.291, 7.299], [2.015, 10.41, 13.596], [8.522, 8.901, 12.542], [4.47, 8.979, 12.523], [8.625, 1.405, 6.19], [6.11, 6.042, 14.961], [2.862, 2.906, 7.23], [1.826, 6.92, 8.583], [10.411, 3.842, 6.14], [1.543, 7.515, 17.899], [6.499, 3.457, 7.463], [7.624, 4.631, 7.507], [4.256, 3.054, 6.308], [7.015, 5.874, 6.684], [8.949, 10.359, 5.767], [5.99, 8.524, 12.385], [7.37, 8.236, 5.642], [9.183, 10.296, 12.972], [3.783, 0.12, 7.337], [2.42, 4.283, 9.975], [3.461, 9.398, 6.306], [7.383, 7.938, 11.903], [7.291, 8.768, 8.848], [8.755, 1.414, 7.833], [4.982, 2.295, 11.926], [8.738, 2.21, 11.769], [7.1, 3.857, 10.062], [8.153, 1.059, 12.781], [4.84, 3.897, 11.709], [2.096, 7.242, 5.437], [6.136, 8.044, 7.958], [7.091, 1.838, 5.704], [5.351, 4.735, 12.991], [9.135, 4.276, 7.053], [0.604, 6.722, 5.924], [6.324, 7.329, 6.494], [3.176, 3.6, 8.688], [1.952, 2.033, 12.337], [10.478, 0.088, 12.086], [6.838, 2.347, 9.507], [7.843, 4.937, 9.071], [9.776, 2.42, 5.558], [7.497, 8.001, 10.273], [1.691, 8.346, 9.36], [1.421, 3.504, 6.723], [3.222, 7.095, 7.76], [7.882, 3.549, 11.444], [3.409, 7.758, 6.281], [8.639, 8.682, 7.889], [6.726, 5.402, 13.591], [4.869, 7.239, 5.773], [3.733, 8.583, 11.121], [10.0, 7.893, 5.659], [8.78, 8.806, 6.24], [2.138, 10.539, 10.758], [7.026, 10.352, 9.096], [7.444, 6.432, 12.545], [1.006, 3.326, 12.158], [5.669, 4.452, 10.437], [1.041, 3.653, 10.553], [5.224, 0.85, 7.112], [3.758, 9.966, 8.798], [10.026, 2.798, 12.49], [3.339, 4.271, 11.303], [0.204, 5.249, 5.303], [0.657, 6.54, 7.541], [2.842, 9.326, 9.982], [5.748, 2.313, 6.591], [8.998, 1.391, 10.376], [4.114, 9.276, 18.883], [8.777, 3.943, 18.47], [8.227, 2.521, 23.506], [8.541, 9.596, 16.507], [0.976, 4.358, 15.232], [5.22, 4.422, 19.474], [7.871, 5.906, 18.027], [3.856, 8.194, 13.811], [3.563, 3.995, 18.459], [2.977, 6.026, 23.499], [0.325, 7.822, 19.374], [10.668, 2.524, 23.448], [9.683, 10.29, 14.563], [8.229, 6.02, 23.5], [2.97, 9.525, 23.503], [10.622, 7.777, 21.492], [9.373, 7.773, 23.078], [6.604, 5.99, 19.804], [6.786, 9.521, 21.978], [8.772, 6.196, 16.342], [9.374, 0.77, 23.08], [6.981, 7.816, 17.944], [7.9, 4.268, 21.689], [1.215, 4.366, 17.599], [1.343, 9.563, 19.89], [4.12, 0.772, 23.078], [5.372, 0.771, 21.494], [7.902, 0.769, 21.692], [4.862, 5.117, 16.112], [5.373, 7.77, 21.491], [4.12, 7.774, 23.075], [4.123, 4.273, 23.08], [10.644, 0.591, 19.284], [6.681, 9.345, 19.847], [4.208, 3.053, 16.202], [1.537, 6.026, 21.972], [10.525, 4.368, 19.312], [1.36, 5.896, 19.866], [6.787, 6.02, 21.977], [7.901, 7.772, 21.69], [5.372, 4.272, 21.495], [10.624, 0.772, 21.492], [3.998, 6.212, 19.774], [10.669, 6.025, 23.445], [2.672, 5.965, 18.194], [1.102, 0.798, 17.536], [1.018, 2.53, 19.611], [2.65, 7.776, 21.684], [2.652, 0.776, 21.687], [9.459, 6.279, 19.16], [6.786, 2.518, 21.978], [1.587, 0.321, 15.462], [1.534, 9.526, 21.973], [6.416, 2.801, 19.706], [7.404, 2.438, 17.942], [10.665, 9.526, 23.448], [1.537, 2.524, 21.975], [2.975, 2.525, 23.504], [8.756, 1.109, 18.686], [0.463, 6.343, 15.469], [2.902, 5.62, 15.61], [1.357, 4.399, 13.3], [5.411, 9.521, 23.446], [9.374, 4.27, 23.076], [5.417, 2.521, 23.452], [5.419, 6.025, 23.451], [8.222, 9.522, 23.511], [2.651, 4.274, 21.689], [9.661, 3.749, 15.267], [2.444, 2.486, 17.565], [10.623, 4.27, 21.49], [5.379, 7.691, 19.301], [6.267, 4.511, 17.626], [7.612, 2.836, 15.993], [3.599, 1.238, 18.803], [7.673, 9.761, 18.233], [9.178, 9.256, 15.39], [4.181, 1.899, 15.434], [1.605, 2.496, 15.677], [1.301, 7.476, 13.184], [9.702, 6.834, 15.603], [7.731, 4.242, 14.053], [9.424, 8.008, 14.962], [9.476, 9.278, 19.0], [2.23, 7.476, 14.604], [4.763, 1.905, 14.219], [4.752, 1.397, 12.941], [3.463, 0.867, 16.014], [1.691, 8.895, 15.729], [3.89, 0.016, 18.862], [4.547, 0.093, 12.663], [6.508, 0.587, 17.668], [4.547, 6.58, 17.439], [8.322, 3.596, 15.122]]}, "run_times": ["melt and quench of 2 cells with the learned potential PET-MAD, 64 runs (166 atoms): 2,622 to 7,358 s each on 4 vCPUs (AMD EPYC, Intel Xeon).", "r²SCAN relaxation, 128 runs (166 atoms): 108 to 1,376 s each on 16 vCPUs (AMD EPYC, Intel Xeon).", "HSE06 single point, 4 runs (166 atoms): 600 to 848 s each on 16 vCPUs (AMD EPYC, Intel Xeon)."]}